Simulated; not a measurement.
{"formula": "Rb3CeAc3O8", "space_group": "R-3m", "property": "orbital make-up of the electronic states", "method": {"name": "r²SCAN, with Löwdin's projections of the states", "program": "our DFT code", "known_error": "In our tests on 61 crystals, our DFT code and VASP agreed within 0.05 eV on a centre and 1 point on a share nine times in ten, but another choice of orbitals often changes a share by 10 to 60% of itself, and typically moves a centre by 0.1 eV, or by 0.3 for an early metal's d and 0.7 for a metal's p."}, "notes": ["Our DFT code projects the states on free atoms' orbitals, made orthogonal by Löwdin's method, and our own script averages over energy, so counts and shares are approximate.", "A shell's centre is the mean energy of the middle 80% of its filled states, over all its element's atoms, and its marks are the means around their 10% and 90% points. Its count includes its share of the bonds, so a formally empty shell has one too.", "What a shell has below the lowest energy that is counted, as in the 2s bands of N, O and F, is left out, so its count can be short.", "Energies are from the valence-band top, and states are counted down to −12 eV, or −17 for Rb 4p. A shell may have gaps between its marks, so its centre is a mean and needn't be a level. Weight in a distant band can pull a mark far out, and the centre too.", "The shares of the highest filled and the lowest empty state are means over any states that are degenerate with them. Those within 0.3 eV can differ, since a flatter band nearby can outweigh that state.", "The rest of the states lies in shells that aren't named, such as most elements' outer s, or in no orbital, as between the atoms. Most metals' empty p shells aren't projected on, so their neighbours' counts and shares take in part of that weight.", "The d shells of Ce and Ac are wide enough to take in part of the neighbours' states, so their weight in the filled states can be too high.", "The f shell of Ac is empty in the free atom, so its count is mixed in from other states, and its weight in the filled states depends much on the projection.", "These states are calculated without spin–orbit coupling, which would split Ce 4f and Rb 4p.", "The remaining notes are on the crystal's structure and ground state.", "The gap in r²SCAN is typically 20 to 30% too narrow, by our tests.", "With spin–orbit coupling a gap in r²SCAN is usually too narrow, so it needn't be nearer the real one than the gap without."], "values": {"filled_shells": {"Rb 4p": {"electrons_per_atom": 5.9, "centre_eV": -10.01, "lower_mark_eV": -10.3, "upper_mark_eV": -9.8}, "Ce 5d": {"electrons_per_atom": 1.5, "centre_eV": -1.76, "lower_mark_eV": -3.0, "upper_mark_eV": -0.8}, "Ce 4f": {"electrons_per_atom": 0.9, "centre_eV": -0.61, "lower_mark_eV": -1.4, "upper_mark_eV": -0.3}, "Ac 6d": {"electrons_per_atom": 1.1, "centre_eV": -1.49, "lower_mark_eV": -3.8, "upper_mark_eV": -0.5}, "Ac 5f": {"electrons_per_atom": 0.5, "centre_eV": -0.97, "lower_mark_eV": -5.8, "upper_mark_eV": -0.3}, "O 2p": {"electrons_per_atom": 4.9, "centre_eV": -1.05, "lower_mark_eV": -2.0, "upper_mark_eV": -0.3}}, "shares_within_0.3_eV_of_the_valence_band_top_percent": {"O 2p": 85, "Ac 5f": 3, "Ce 4f": 2, "Ac 6d": 2, "the rest": 8}, "shares_within_0.3_eV_of_the_conduction_band_bottom_percent": {"Ce 4f": 96, "O 2p": 2, "Ac 6d": 1, "the rest": 1}, "shares_of_the_highest_filled_state_percent": {"O 2p": 86, "Ce 4f": 2, "Ac 5f": 2, "the rest": 10}, "shares_of_the_lowest_empty_state_percent": {"Ce 4f": 98, "Ac 6d": 1, "O 2p": 1, "the rest": 1}}, "structure": {"cell": {"a": 7.601, "c": 19.767}, "sites": [["Rb", "9d", 0.5, 0, 0.5], ["Ce", "3a", 0, 0, 0], ["Ac", "9e", 0.5, 0, 0], ["O", "6c", 0, 0, 0.2716], ["O", "18h", 0.152, 0.848, 0.0565]], "relaxed_in": "r²SCAN", "starting_structure": "a calculated one from the Alexandria database"}, "ground_state": {"method": "r²SCAN", "program": "our DFT code", "energy_above_hull_meV_per_atom": 34, "magnetic_order": "none"}, "notes_on_the_results": {"notes": ["The highest energy at which Rb 4p holds most of the states is −9.74 eV, and the next band begins 7.15 eV above that."]}, "run_times": {"this_property": ["Our DFT code, r²SCAN single point with density of states (15 atoms, 4×4×4 k-mesh, 9×9×9 k-mesh for the density of states): 47 s on 16 vCPUs (Intel Xeon)."]}}